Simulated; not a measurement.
{"formula": "BaAl4S7", "space_group": "Pmn2_1", "property": "Raman spectrum", "method": {"name": "harmonic modes at Γ, from force constants, Born charges and Raman tensors by perturbation theory in r²SCAN, with Placzek's formula for a powder's areas at 532 nm and 300 K, off resonance", "program": "The DFT code, with our own scripts for the modes, their symmetries and their areas", "known_error": "In our tests on 40 insulators, half of 110 measured Raman lines were met within 1.4%, and nine in ten within 7%; the line of largest area was the one that is measured strongest in 8 of 10 crystals (whose spectra we took from memory), and no efficiency was set against a measured one."}, "notes": ["Strongest means of largest area. Widths aren't calculated, and a narrow line may stand taller.", "Only a few kinds of bond are examined in naming a mode's motion, so it may also stretch others.", "Polar modes are given at their transverse frequencies, with only the Raman area that is scattered within about 15 cm⁻¹ of those. Their longitudinal and oblique waves scatter at other frequencies, and are left out of the lines, the total and the shares.", "The remaining notes are on the crystal's structure and ground state.", "The gap in r²SCAN is typically 20 to 30% too narrow, by our tests."], "structure": {"cell": {"a": 14.908, "b": 6.253, "c": 5.924}, "sites": [["Ba", "2a", 0, 0.1566, 0], ["Al", "4b", 0.1194, 0.6711, 0.4009], ["Al", "4b", 0.2479, 0.1848, 0.4179], ["S", "2a", 0, 0.856, 0.5152], ["S", "4b", 0.1168, 0.3283, 0.5058], ["S", "4b", 0.1193, 0.6939, 0.0232], ["S", "4b", 0.2511, 0.1672, 0.0286]], "relaxed_in": "r²SCAN", "starting_structure": "a measured one from the Crystallography Open Database"}, "values": {"lines_allowed_by_symmetry": 69, "strongest_line_cm-1": 264, "strongest_line_percent_of_area": 49, "strongest_line_efficiency_1e-9_per_cm_per_sr": 460, "total_efficiency_1e-9_per_cm_per_sr": 930, "lines": [{"frequency_cm-1": 37, "symmetry": "B2", "area_percent_of_strongest": null, "kinetic_energy_and_motion": "Ba 98%"}, {"frequency_cm-1": 41, "symmetry": "A1", "area_percent_of_strongest": null, "kinetic_energy_and_motion": "Ba 88%"}, {"frequency_cm-1": 45, "symmetry": "B1", "area_percent_of_strongest": null, "kinetic_energy_and_motion": "Ba 43%, S 38%, Al 19%"}, {"frequency_cm-1": 49, "symmetry": "A1", "area_percent_of_strongest": null, "kinetic_energy_and_motion": "Ba 77%, S 16%"}, {"frequency_cm-1": 52, "symmetry": "A2", "area_percent_of_strongest": "<1", "kinetic_energy_and_motion": "S 64%, Al 33%"}, {"frequency_cm-1": 56, "symmetry": "B2", "area_percent_of_strongest": "<1", "kinetic_energy_and_motion": "Ba 67%, S 21%"}, {"frequency_cm-1": 60, "symmetry": "A2", "area_percent_of_strongest": 1, "kinetic_energy_and_motion": "Ba 88%"}, {"frequency_cm-1": 71, "symmetry": "B1", "area_percent_of_strongest": "<1", "kinetic_energy_and_motion": "S 49%, Ba 27%, Al 24%"}, {"frequency_cm-1": 93, "symmetry": "A1", "area_percent_of_strongest": 2, "kinetic_energy_and_motion": "S 78%, Al 20%"}, {"frequency_cm-1": 98, "symmetry": "A2", "area_percent_of_strongest": 3, "kinetic_energy_and_motion": "S 79%, Al 20%"}, {"frequency_cm-1": 98, "symmetry": "B2", "area_percent_of_strongest": "<1", "kinetic_energy_and_motion": "S 78%, Al 21%"}, {"frequency_cm-1": 103, "symmetry": "A2", "area_percent_of_strongest": 4, "kinetic_energy_and_motion": "S 71%, Al 24%"}, {"frequency_cm-1": 111, "symmetry": "B2", "area_percent_of_strongest": "<1", "kinetic_energy_and_motion": "S 68%, Al 30%"}, {"frequency_cm-1": 113, "symmetry": "B1", "area_percent_of_strongest": 3, "kinetic_energy_and_motion": "S 92%"}, {"frequency_cm-1": 119, "symmetry": "B2", "area_percent_of_strongest": "<1", "kinetic_energy_and_motion": "S 94%"}, {"frequency_cm-1": 122, "symmetry": "A1", "area_percent_of_strongest": 8, "kinetic_energy_and_motion": "S 88%"}, {"frequency_cm-1": 135, "symmetry": "A2", "area_percent_of_strongest": 1, "kinetic_energy_and_motion": "S 77%, Al 21%"}, {"frequency_cm-1": 137, "symmetry": "A1", "area_percent_of_strongest": 7, "kinetic_energy_and_motion": "S 78%, Al 21%"}, {"frequency_cm-1": 147, "symmetry": "B1", "area_percent_of_strongest": "<1", "kinetic_energy_and_motion": "S 63%, Al 37%"}, {"frequency_cm-1": 154, "symmetry": "A2", "area_percent_of_strongest": 4, "kinetic_energy_and_motion": "S 62%, Al 38%"}, {"frequency_cm-1": 155, "symmetry": "A1", "area_percent_of_strongest": 1, "kinetic_energy_and_motion": "S 84%, Al 16%"}, {"frequency_cm-1": 160, "symmetry": "B1", "area_percent_of_strongest": "<1", "kinetic_energy_and_motion": "S 90%"}, {"frequency_cm-1": 164, "symmetry": "B2", "area_percent_of_strongest": "<1", "kinetic_energy_and_motion": "S 87%"}, {"frequency_cm-1": 170, "symmetry": "A1", "area_percent_of_strongest": 3, "kinetic_energy_and_motion": "S 72%, Al 28%"}, {"frequency_cm-1": 173, "symmetry": "B2", "area_percent_of_strongest": "<1", "kinetic_energy_and_motion": "S 77%, Al 23%"}, {"frequency_cm-1": 178, "symmetry": "A2", "area_percent_of_strongest": "<1", "kinetic_energy_and_motion": "S 72%, Al 28%"}, {"frequency_cm-1": 183, "symmetry": "B1", "area_percent_of_strongest": "<1", "kinetic_energy_and_motion": "S 58%, Al 42%"}, {"frequency_cm-1": 195, "symmetry": "A1", "area_percent_of_strongest": 8, "kinetic_energy_and_motion": "S 74%, Al 26%"}, {"frequency_cm-1": 197, "symmetry": "A2", "area_percent_of_strongest": "<1", "kinetic_energy_and_motion": "Al 51%, S 49%"}, {"frequency_cm-1": 198, "symmetry": "B2", "area_percent_of_strongest": 2, "kinetic_energy_and_motion": "S 81%, Al 19%"}, {"frequency_cm-1": 200, "symmetry": "A1", "area_percent_of_strongest": 2, "kinetic_energy_and_motion": "S 57%, Al 43%"}, {"frequency_cm-1": 212, "symmetry": "B1", "area_percent_of_strongest": "<1", "kinetic_energy_and_motion": "S 68%, Al 32%"}, {"frequency_cm-1": 212, "symmetry": "B2", "area_percent_of_strongest": "<1", "kinetic_energy_and_motion": "S 71%, Al 29%"}, {"frequency_cm-1": 217, "symmetry": "B1", "area_percent_of_strongest": "<1", "kinetic_energy_and_motion": "S 57%, Al 43%"}, {"frequency_cm-1": 228, "symmetry": "A2", "area_percent_of_strongest": 3, "kinetic_energy_and_motion": "S 66%, Al 34%"}, {"frequency_cm-1": 228, "symmetry": "A1", "area_percent_of_strongest": 9, "kinetic_energy_and_motion": "S 63%, Al 37%"}, {"frequency_cm-1": 236, "symmetry": "B2", "area_percent_of_strongest": "<1", "kinetic_energy_and_motion": "S 53%, Al 47%"}, {"frequency_cm-1": 256, "symmetry": "A2", "area_percent_of_strongest": "<1", "kinetic_energy_and_motion": "S 83%, Al 17%"}, {"frequency_cm-1": 264, "symmetry": "A1", "area_percent_of_strongest": 100, "kinetic_energy_and_motion": "S 82%, Al 18%"}, {"frequency_cm-1": 319, "symmetry": "B1", "area_percent_of_strongest": "<1", "kinetic_energy_and_motion": "S 80%, Al 20%"}, {"frequency_cm-1": 320, "symmetry": "B2", "area_percent_of_strongest": "<1", "kinetic_energy_and_motion": "S 83%, Al 17%"}, {"frequency_cm-1": 347, "symmetry": "B1", "area_percent_of_strongest": "<1", "kinetic_energy_and_motion": "S 90%"}, {"frequency_cm-1": 351, "symmetry": "A1", "area_percent_of_strongest": 5, "kinetic_energy_and_motion": "S 88%; stretches Al–S"}, {"frequency_cm-1": 352, "symmetry": "B2", "area_percent_of_strongest": 1, "kinetic_energy_and_motion": "S 93%"}, {"frequency_cm-1": 356, "symmetry": "A2", "area_percent_of_strongest": "<1", "kinetic_energy_and_motion": "S 90%; stretches Al–S"}, {"frequency_cm-1": 392, "symmetry": "A2", "area_percent_of_strongest": "<1", "kinetic_energy_and_motion": "S 57%, Al 43%; stretches Al–S"}, {"frequency_cm-1": 392, "symmetry": "A1", "area_percent_of_strongest": 2, "kinetic_energy_and_motion": "S 57%, Al 43%; stretches Al–S"}, {"frequency_cm-1": 398, "symmetry": "B2", "area_percent_of_strongest": "<1", "kinetic_energy_and_motion": "Al 58%, S 42%; stretches Al–S"}, {"frequency_cm-1": 399, "symmetry": "B1", "area_percent_of_strongest": "<1", "kinetic_energy_and_motion": "S 50%, Al 50%; stretches Al–S"}, {"frequency_cm-1": 413, "symmetry": "A2", "area_percent_of_strongest": "<1", "kinetic_energy_and_motion": "S 51%, Al 49%; stretches Al–S"}, {"frequency_cm-1": 416, "symmetry": "A1", "area_percent_of_strongest": 7, "kinetic_energy_and_motion": "Al 50%, S 50%; stretches Al–S"}, {"frequency_cm-1": 417, "symmetry": "B1", "area_percent_of_strongest": "<1", "kinetic_energy_and_motion": "Al 55%, S 45%; stretches Al–S"}, {"frequency_cm-1": 420, "symmetry": "B1", "area_percent_of_strongest": "<1", "kinetic_energy_and_motion": "Al 57%, S 43%; stretches Al–S"}, {"frequency_cm-1": 424, "symmetry": "B2", "area_percent_of_strongest": "<1", "kinetic_energy_and_motion": "Al 54%, S 46%; stretches Al–S"}, {"frequency_cm-1": 428, "symmetry": "A2", "area_percent_of_strongest": "<1", "kinetic_energy_and_motion": "Al 55%, S 45%; stretches Al–S"}, {"frequency_cm-1": 432, "symmetry": "B2", "area_percent_of_strongest": "<1", "kinetic_energy_and_motion": "Al 52%, S 48%; stretches Al–S"}, {"frequency_cm-1": 439, "symmetry": "A1", "area_percent_of_strongest": 9, "kinetic_energy_and_motion": "Al 56%, S 44%; stretches Al–S"}, {"frequency_cm-1": 450, "symmetry": "B1", "area_percent_of_strongest": 1, "kinetic_energy_and_motion": "Al 51%, S 49%; stretches Al–S"}, {"frequency_cm-1": 451, "symmetry": "A2", "area_percent_of_strongest": "<1", "kinetic_energy_and_motion": "Al 58%, S 42%; stretches Al–S"}, {"frequency_cm-1": 453, "symmetry": "A1", "area_percent_of_strongest": 2, "kinetic_energy_and_motion": "Al 57%, S 43%; stretches Al–S"}, {"frequency_cm-1": 455, "symmetry": "B2", "area_percent_of_strongest": "<1", "kinetic_energy_and_motion": "Al 61%, S 39%; stretches Al–S"}, {"frequency_cm-1": 472, "symmetry": "B1", "area_percent_of_strongest": "<1", "kinetic_energy_and_motion": "Al 55%, S 45%; stretches Al–S"}, {"frequency_cm-1": 472, "symmetry": "A1", "area_percent_of_strongest": 2, "kinetic_energy_and_motion": "Al 65%, S 35%; stretches Al–S"}, {"frequency_cm-1": 475, "symmetry": "B2", "area_percent_of_strongest": "<1", "kinetic_energy_and_motion": "Al 66%, S 34%; stretches Al–S"}, {"frequency_cm-1": 493, "symmetry": "A2", "area_percent_of_strongest": 2, "kinetic_energy_and_motion": "Al 52%, S 48%; stretches Al–S"}, {"frequency_cm-1": 497, "symmetry": "A2", "area_percent_of_strongest": "<1", "kinetic_energy_and_motion": "Al 66%, S 34%; stretches Al–S"}, {"frequency_cm-1": 506, "symmetry": "A1", "area_percent_of_strongest": "<1", "kinetic_energy_and_motion": "Al 65%, S 35%; stretches Al–S"}, {"frequency_cm-1": 514, "symmetry": "B1", "area_percent_of_strongest": "<1", "kinetic_energy_and_motion": "Al 65%, S 35%; stretches Al–S"}, {"frequency_cm-1": 554, "symmetry": "B2", "area_percent_of_strongest": "<1", "kinetic_energy_and_motion": "Al 63%, S 37%; stretches Al–S"}], "optical_modes_by_where_symmetry_allows_them": {"Raman": "17A2", "Raman and infrared": "18A1 + 16B1 + 18B2"}, "mean_electronic_permittivity": 4.55}, "ground_state": {"method": "r²SCAN", "program": "dft", "energy_above_hull_meV_per_atom": 0, "magnetic_order": "none"}, "notes_on_the_results": {"notes": ["Its lines under 50 cm⁻¹ aren't counted among the strongest, in the shares or in the efficiencies. They lie close to the laser's own line, and their areas go nearly as the inverse square of an unsure frequency. As calculated, and in percent of the strongest line above 50 cm⁻¹, those areas are under 1 at 37, 9 at 41, 1 at 45 and 2 at 49 cm⁻¹.", "In the vibration at 264 cm⁻¹, with the largest move of an atom taken as 0.1 Å, the first-order changes of length include +0.01 to +0.06 Å for Al–S (2.21 to 2.31 Å long, and changing most at 2.30) and −0.08 to +0.01 Å for Ba–S (3.40 to 3.80 Å long, and changing most at 3.57).", "For the three strongest lines above 50 cm⁻¹, the sites with at least 15% of the kinetic energy are: S2 (36%) and S3 (28%) in the A1 line at 264 cm⁻¹; S1 (25%), S4 (20%), Al2 (19%) and Al1 (18%) in the A1 line at 228 cm⁻¹; Al2 (35%), Al1 (22%), S2 (19%) and S3 (17%) in the A1 line at 439 cm⁻¹. An element's sites are numbered in the structure's order.", "A separate calculation of its harmonic spectrum, by frozen waves, found no imaginary mode at its own wavevectors."]}, "run_times": {"this_property": ["r²SCAN DFPT Γ-point phonons, permittivity and Born charges with their ground state (24 atoms, 18 k-points, further k-points of its own for the field's response): 72 s on 16 vCPUs (AMD EPYC).", "r²SCAN DFPT Γ-point phonons with their ground state (24 atoms, 72 k-points): 2.1 min on 16 vCPUs (AMD EPYC).", "r²SCAN DFPT Raman tensors and χ⁽²⁾ with their ground state (24 atoms, 18 k-points, 40-point k-mesh for the density and further k-points of its own for the field's response): 3.5 min on 16 vCPUs (AMD EPYC).", "Together these used 1.8 vCPU-hours."]}}